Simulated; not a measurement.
{"formula": "HoGa3", "space_group": "R-3m", "property": "orbital make-up of the electronic states", "method": {"name": "r²SCAN, with Löwdin's projections of the states", "program": "our DFT code", "known_error": "In our tests on 61 crystals, our DFT code and VASP agreed within 0.05 eV on a centre and 1 point on a share nine times in ten, but another choice of orbitals often changes a share by 10 to 60% of itself, and typically moves a centre by 0.1 eV, or by 0.3 for an early metal's d and 0.7 for a metal's p."}, "notes": ["Our DFT code projects the states on free atoms' orbitals, made orthogonal by Löwdin's method, and our own script averages over energy, so counts and shares are approximate.", "A shell's centre is the mean energy of the middle 80% of its filled states, over all its element's atoms, and its marks are the means around their 10% and 90% points. Its count includes its share of the bonds, so a formally empty shell has one too.", "Energies are from the Fermi level, and states are counted down to −17 eV. A shell may have gaps between its marks, so its centre is a mean and needn't be a level. Weight in a distant band can pull a mark far out, and the centre too.", "Densities of states are of both spins, and are converged to about 5%, except beside narrow peaks and in dips. Those at the Fermi level are averaged over about 0.1 eV, so beside a steep edge they take in its tail.", "The rest of the states lies in shells that aren't named, such as most elements' outer s, or in no orbital, as between the atoms. Most metals' empty p shells aren't projected on, so their neighbours' counts and shares take in part of that weight.", "The d shell of Ho is wide enough to take in part of the neighbours' states, so its weight in the filled states and at the Fermi level can be too high.", "The remaining notes are on the crystal's structure and ground state.", "Ho is calculated as trivalent, with its 4f electrons held in the core, so their moment and levels are left out. Its PAW file is pslibrary's, regenerated with an added f projector that was set by agreement with VASP."], "caution": "The crystal's structure or ground state is in some doubt; see the notes after the results.", "structure": {"cell": {"a": 6.088, "c": 34.95}, "sites": [["Ho", "3a", 0, 0, 0], ["Ho", "6c", 0, 0, 0.1292], ["Ho", "6c", 0, 0, 0.4005], ["Ga", "9e", 0.5, 0, 0], ["Ga", "18h", 0.1452, 0.8548, 0.7327], ["Ga", "18h", 0.1639, 0.8361, 0.1989]], "relaxed_in": "r²SCAN", "starting_structure": "a calculated one from the Materials Project"}, "values": {"filled_shells": {"Ho 5d": {"electrons_per_atom": 2.5, "centre_eV": -2.75, "lower_mark_eV": -6.8, "upper_mark_eV": -0.6}, "Ga 4s": {"electrons_per_atom": 1.1, "centre_eV": -6.23, "lower_mark_eV": -9.9, "upper_mark_eV": -2.3}, "Ga 4p": {"electrons_per_atom": 2.0, "centre_eV": -3.46, "lower_mark_eV": -8.3, "upper_mark_eV": -0.8}}, "states_at_the_fermi_level_per_eV_per_atom": 0.33, "mean_states_per_eV_per_atom_in_ranges_from_the_fermi_level": {"−1.5 to 0 eV": 0.38, "−0.3 to 0 eV": 0.3, "0 to 0.3 eV": 0.31, "0 to 1.5 eV": 0.34}, "shares_at_the_fermi_level_percent": {"Ga 4p": 50, "Ho 5d": 31, "Ga 4s": 16, "the rest": 4}, "states_at_the_fermi_level_per_eV_per_atom_of_its_element": {"Ho 5d": 0.4, "Ga 4s": 0.072, "Ga 4p": 0.22}}, "ground_state": {"method": "r²SCAN", "program": "our DFT code", "energy_above_hull_meV_per_atom": 12, "magnetic_order_without_4f_moments": "none"}, "notes_on_the_results": {"notes": ["Within 1.5 eV of the Fermi level the density of states, per eV and atom and averaged over about 0.1 eV, is highest (0.64) at the lower end of that range. Within 1.5 eV of the Fermi level it is lowest (0.27) at +0.25 eV.", "The remaining notes are on the crystal's structure and ground state.", "The crystal lies 12 meV per atom above another structure of this formula, one from the Materials Project in space group P6_3/mmc."]}, "run_times": {"this_property": ["Our DFT code, r²SCAN single point with density of states (20 atoms, 7×7×7 k-mesh, 13×13×13 k-mesh for the density of states): 61 s on 16 vCPUs (AMD EPYC)."]}}